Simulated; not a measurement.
{"formula": "Hg2As3Br", "space_group": "C2/c", "property": "point defect", "of": {"defect": "Cl on Br's site"}, "method": {"name": "r²SCAN+rVV10 supercell at one k-point, searched from several starting structures in PBEsol, corrected for its size, and set against HSE06's band edges", "program": "VASP 6.6.1, with our DFT code for the band edges and the permittivity, and pydefect 0.10.1 for the correction"}, "notes": ["Charges from +2 to −2 were calculated, in a supercell of 48 atoms whose images lie 10.6 Å apart. There, at one mean-value k-point, away from Γ, VASP relaxed 15 defect structures with PBEsol, and then, with r²SCAN+rVV10, the best at each charge that the defect held. A relaxation stops, often at its first step in the second functional, once it is predicted to gain under 4 meV more in the first or 8 meV in the second, and that gain is counted. One that runs out of steps may have up to 50 meV left. The size correction (after Kumagai and Oba) uses a static permittivity of 18 to 21 by axis.", "Br₂ and Cl₂ are taken as no richer than at 1000 K and 1 bar, and all else is at 0 K.", "An electron that might trap itself beside it wasn't sought. Only the nearest neighbours are listed, so longer bonds may be left out.", "The remaining notes are on the crystal's structure and ground state.", "Without spin–orbit coupling, a narrow gap in r²SCAN+rVV10 of a compound of Sb, Te, Hg or Tl can be too wide as well as too narrow."], "caution": "The crystal's structure or ground state is in some doubt; see the notes after the results.", "values": {"host_band_gap_eV": 1.46, "stable_charges": [0], "transition_levels": [], "formation_energy_with_fermi_level_at_valence_band_top_eV": {"0": 0.04}, "formation_energy_with_fermi_level_in_mid_gap_eV": 0.04, "growth_for_these_energies": {"favours_the_defect": "most", "chemical_potentials_from_elements_at_0_K_eV": {"Cl": -1.52, "Br": -1.08}, "in_equilibrium_with": ["solid Hg₂As₃Cl (structure by analogy)"]}}, "structure": {"cell": {"a": 8.121, "b": 9.32, "c": 8.171, "beta": 99.25}, "sites": [["Hg", "8f", 0.2213, 0.1321, 0.1538], ["As", "4e", 0, 0.295, 0.25], ["As", "8f", 0.1292, 0.4387, 0.4855], ["Br", "4e", 0, 0.8653, 0.25]], "relaxed_in": "r²SCAN+rVV10", "starting_structure": "a calculated one from the Materials Project"}, "ground_state": {"method": "r²SCAN+rVV10", "program": "our DFT code", "energy_above_hull_meV_per_atom": 0, "magnetic_order": "none"}, "notes_on_the_results": {"notes": ["Aligned by the mean electrostatic potential, HSE06's valence-band top lies 0.14 eV below r²SCAN+rVV10's, and its conduction-band bottom 0.16 eV above r²SCAN+rVV10's, whose gap is 1.16 eV with the supercell's settings. These values leave out spin–orbit coupling, which hardly changes the ground state's gap. Unless it is said below, a deep level stays put while those edges move, so its depth changes by that edge's shift.", "The defect is neutral at every Fermi level, with no level in the gap.", "At a charge of 0, it has 6 Hg at 3.05 to 3.54 Å and 2 As at 3.73 to 3.82 Å, where Br had 6 Hg at 3.15 to 3.49 Å and 2 As at 3.81 Å.", "The remaining notes are on the crystal's structure and ground state.", "Learned potentials relaxed some other structures of this formula and put them higher, and DFT didn't calculate them, so one may still be lower."], "on_the_method": {"known_error": "This sort of defect wasn't checked systematically, but donors' levels deeper than 0.1 eV were 0.4 eV from measured ones on average, and anion vacancies' 0.6 eV; formation energies were 0.5 eV off for Schottky and Frenkel pairs, nearly all in halides, and a like calculation of neutral oxygen vacancies was 0.8 eV off."}}, "run_times": {"this_property": ["Our DFT code, r²SCAN single point, 2 runs (12 atoms): 11 s (32 k-points) and 27 s (147 k-points) on 4 vCPUs (AMD EPYC).", "Our DFT code, r²SCAN single point with band energies, 3 runs (12 atoms, 32 k-points): from 8 s (bands at 55 k-points) to 11 s (bands at 72 k-points) on 16 vCPUs (AMD EPYC), summing to 28 s.", "Our DFT code, HSE06 single point with band energies (12 atoms, 63 k-points, bands at 8 k-points): 3.6 min on 16 vCPUs (AMD EPYC).", "Our DFT code, r²SCAN single point with band energies (12 atoms, 75 k-points, bands at 4 k-points): 18 s on 4 vCPUs (Intel Xeon).", "Our DFT code, r²SCAN DFPT Γ-point phonons, permittivity and Born charges with their ground state (12 atoms, 75 k-points, further k-points of its own for the field's response): 3.1 min on 16 vCPUs (Intel Xeon).", "pydefect, finite-size charge corrections, 12 runs: 1 to 2 s each on 4 vCPUs (AMD EPYC), summing to 20 s.", "Its runs, timed or not, include those on the perfect crystal, and any on an element, but not those behind its hull of competing phases."]}}